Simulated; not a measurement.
{"material": "amorphous SiO₂/largely crystalline HfO₂ with an oxide layer of 75% Nb and 25% Ga", "family": "dipole layers between amorphous silica and largely crystalline hafnia", "design": {"dopant": "Ga", "codopant": "Nb", "share": 75}, "added_cations_1e14_per_cm2": {"Ga": 1.81, "Nb": 5.44}, "method": "Learned potentials made this structure. NEP89 quenched the two films, and PET-MAD relaxed them, and then, with every mass set to 25 u, melted the middle of the stack at 5000 K, held it at 3200 K for 4.5 ps, cooled it to 1400 K in 9 ps and then to 100 K, and relaxed it. r²SCAN at 500 eV (PAW, Γ point, dipole correction) then relaxed it for up to 12 steps, towards 0.12 eV/Å. Atoms tagged 0 stayed where the potentials put them, and those tagged 2 moved as one body. The undoped stacks' and crystalline oxides' values were calculated beforehand in the DFT code, with the same PAW files. A threshold shift is the vacuum step of a blank, which is the same stack with a layer of HfO₂, less this stack's.", "check_against_measurements": "This method missed its check: for six elements, differences between mean shifts were 0.32 V off, where 0.25 was allowed and predicting no change gives 0.44. That supports a large change's direction, and not its size. The other quantities are unchecked. No measured shift was compared for Ga. No measured shift was compared for Nb.", "limits": "There is no silicon channel, gate metal or fixed charge, and the layer was put at the interface by hand. The potentials have no explicit long-range electrostatics. PET-MAD's energies favour large dipoles more than r²SCAN's do, so it probably exaggerates differences between layers. The slab's free faces can set its gap. The melt's height is fixed by an assumed volume for each oxide, which the added thickness mostly repeats.", "note": "This is one small glass. Its step scatters from glass to glass by 0.6 to 1.2 V, depending on the layer, so only the mean of many is a prediction. A state's shares are as the DFT code divides it among the atoms, and another division would give other shares.", "zero_of_the_shifts": "The blank only adds HfO₂ to HfO₂, which should shift nothing, yet its vacuum step lies 0.26 ± 0.05 V from that of the stack with no layer, for an unknown cause. So the zero of these shifts is unsure by about that much, and those from the blank were mostly more negative than the measured ones. This layer's mean shift is negative from the blank and positive from the stack with no layer, so the calculation doesn't show which way it moves a threshold.", "threshold_shift_of_all_cells_V": {"mean": -0.053, "standard_error": 0.064, "cells": 125, "mean_from_the_stack_with_no_layer": 0.201}, "r2SCAN": {"vacuum_step_hafnia_less_silica_eV": -2.147, "slab_gap_eV": 3.114, "highest_filled_state_shares": {"O": 0.96, "Si": 0.03, "Hf": 0.0, "Nb": 0.0, "Ga": 0.02}, "lowest_empty_state_shares": {"O": 0.31, "Si": 0.01, "Hf": 0.01, "Nb": 0.67, "Ga": 0.0}, "threshold_shift_V": 1.379, "largest_force_left_eV_per_angstrom": 0.341, "dopants": {"Ga": {"effective_coordination_number": 3.94, "oxygen_bond_angstrom": 1.826, "share_of_its_oxygens_on_Si": 0.5, "share_of_its_oxygens_on_Hf": 0.12}, "Nb": {"effective_coordination_number": 4.28, "oxygen_bond_angstrom": 1.898, "share_of_its_oxygens_on_Si": 0.39, "share_of_its_oxygens_on_Hf": 0.3}}, "Si_O_Si_bridges": 41, "oxygens_on_one_Si": 15, "O_O_bonds": 0}, "structure_from_the_learned_potentials": {"cell_angstrom": [10.5, 10.5, 30.0], "elements": "O Si Si O O Si Si O O Si O O O O O O Si Si O O O O O Si O O O O O Si O O Si Si Si O O O O O Si O Si O O Si O Si O O O O O O Si Si Si O Si O Si O O O O O Si Si Si O O O O O Hf O O O O O Hf O Hf O Hf O O O O Hf O O O O O Hf O Hf Hf O Hf O O Hf Hf O O O O Hf O O Hf O O Hf Hf O Hf Hf O Hf Hf O O O Hf O O O O Hf O Hf O O Hf Hf O O O O O O O O O O O O O O O Nb O Ga O Ga O Nb Nb O O O O O Nb O Nb Nb", "tags": "10001001011011011111001100001111101001110010110010011001110010110010011122221221212122121122222112222121121211221221121211111121211221122211111111111111111111111111111111", "positions_angstrom": [[0.705, 3.917, 10.698], [0.858, 0.258, 6.796], [0.683, 7.931, 6.448], [0.767, 7.976, 8.078], [8.404, 1.554, 14.6], [5.648, 7.048, 6.703], [1.409, 3.101, 6.861], [4.483, 5.535, 12.939], [6.904, 7.275, 5.65], [3.22, 1.563, 12.079], [9.592, 0.003, 12.22], [8.52, 2.298, 8.324], [6.76, 2.436, 12.792], [4.702, 1.451, 11.455], [2.857, 6.079, 8.168], [2.755, 0.22, 12.839], [1.908, 3.035, 17.503], [6.264, 1.292, 11.765], [0.27, 8.041, 11.969], [2.047, 8.941, 10.286], [10.346, 3.455, 6.603], [1.143, 9.414, 5.914], [0.306, 0.206, 14.791], [9.651, 9.117, 11.458], [4.306, 6.373, 6.047], [8.108, 4.556, 7.102], [7.948, 8.412, 7.735], [8.141, 2.042, 5.85], [8.211, 8.363, 11.498], [7.788, 2.704, 9.709], [9.549, 5.35, 12.086], [2.122, 6.453, 10.731], [5.439, 6.211, 11.74], [8.178, 8.204, 6.114], [6.708, 8.916, 11.327], [1.36, 10.481, 8.319], [1.685, 6.778, 5.92], [2.245, 1.826, 10.816], [6.394, 9.256, 9.757], [2.75, 8.066, 12.775], [8.206, 0.493, 6.404], [6.148, 6.028, 7.851], [7.441, 2.766, 14.257], [6.993, 0.261, 7.499], [3.299, 2.868, 13.094], [1.808, 7.86, 11.487], [1.627, 2.932, 8.448], [8.802, 3.104, 6.927], [9.98, 9.409, 9.885], [5.395, 8.51, 7.432], [6.852, 3.969, 9.353], [8.629, 3.473, 10.86], [4.686, 6.18, 10.295], [9.749, 0.4, 6.918], [2.838, 5.842, 6.574], [1.934, 3.171, 9.994], [8.316, 5.097, 11.054], [6.875, 5.457, 11.735], [6.639, 9.308, 8.167], [1.596, 1.596, 6.228], [0.176, 4.154, 12.213], [2.412, 4.269, 6.288], [5.714, 7.799, 11.955], [7.041, 1.452, 10.343], [9.667, 7.594, 5.925], [8.064, 9.692, 5.409], [3.213, 5.76, 9.747], [0.899, 9.18, 9.169], [7.376, 5.182, 8.419], [8.363, 5.856, 9.567], [10.463, 2.804, 13.027], [3.208, 4.167, 10.013], [4.595, 6.567, 22.779], [4.265, 8.317, 24.59], [3.116, 10.067, 24.164], [7.074, 4.817, 24.544], [8.466, 4.777, 20.672], [9.518, 8.32, 24.588], [7.116, 10.071, 22.585], [6.129, 2.771, 15.262], [0.453, 1.317, 23.058], [3.564, 6.691, 18.908], [5.709, 4.816, 23.066], [0.72, 1.326, 20.916], [3.119, 3.067, 24.162], [1.822, 4.823, 24.54], [4.679, 1.331, 17.12], [7.122, 6.561, 22.583], [5.853, 3.111, 18.984], [7.303, 10.204, 20.528], [4.592, 3.067, 22.771], [4.591, 10.07, 22.78], [9.844, 6.571, 22.775], [1.82, 1.317, 24.53], [9.517, 4.823, 24.591], [2.225, 10.079, 20.461], [3.328, 8.311, 20.791], [8.372, 6.568, 24.168], [5.708, 1.32, 23.069], [9.515, 1.313, 24.586], [8.371, 3.068, 24.173], [3.607, 10.02, 18.974], [1.867, 3.071, 22.578], [2.107, 3.113, 20.488], [4.734, 4.923, 18.938], [7.123, 3.068, 22.586], [3.265, 1.446, 20.542], [9.843, 3.071, 22.782], [0.956, 10.14, 18.892], [9.906, 1.236, 19.272], [9.837, 10.068, 22.769], [7.076, 8.317, 24.536], [9.837, 4.882, 19.156], [1.867, 10.064, 22.577], [1.872, 6.567, 22.578], [7.315, 3.085, 20.417], [7.276, 6.435, 20.521], [4.262, 1.322, 24.59], [4.795, 8.36, 19.24], [3.119, 6.566, 24.166], [3.295, 4.768, 20.526], [4.771, 1.267, 19.127], [2.202, 6.557, 20.409], [6.248, 8.325, 20.875], [0.721, 4.787, 20.823], [1.91, 1.603, 16.722], [0.458, 4.822, 23.063], [4.874, 5.414, 16.889], [1.824, 8.319, 24.535], [3.243, 3.242, 18.463], [0.773, 8.272, 20.783], [8.371, 10.067, 24.166], [7.073, 1.322, 24.545], [10.32, 8.311, 18.954], [8.94, 6.901, 19.482], [4.264, 4.813, 24.585], [0.457, 8.321, 23.06], [5.705, 8.319, 23.066], [9.477, 5.403, 17.22], [5.96, 1.347, 20.929], [5.951, 4.824, 20.898], [8.458, 1.366, 20.716], [6.083, 10.186, 19.002], [2.403, 6.085, 15.254], [4.716, 7.918, 14.607], [7.266, 6.774, 15.752], [1.452, 4.881, 13.027], [10.231, 6.271, 15.014], [8.935, 9.722, 19.464], [0.84, 2.867, 18.818], [8.839, 3.047, 18.951], [2.492, 9.441, 15.552], [0.444, 8.32, 16.952], [3.05, 4.674, 13.897], [0.901, 6.431, 18.741], [9.814, 1.188, 13.532], [9.843, 0.688, 17.28], [8.583, 5.519, 15.57], [6.501, 10.254, 12.216], [4.499, 1.962, 15.463], [0.809, 10.42, 16.466], [4.651, 0.385, 14.494], [6.086, 6.511, 18.965], [5.174, 8.363, 17.252], [8.063, 4.23, 14.446], [1.342, 4.399, 16.88], [0.888, 6.26, 16.389], [3.389, 3.562, 15.456], [3.483, 9.323, 14.061], [5.471, 7.002, 16.102]]}, "structure_after_r2SCAN": {"cell_angstrom": [10.5, 10.5, 30.0], "elements": "O Si Si O O Si Si O O Si O O O O O O Si Si O O O O O Si O O O O O Si O O Si Si Si O O O O O Si O Si O O Si O Si O O O O O O Si Si Si O Si O Si O O O O O Si Si Si O O O O O Hf O O O O O Hf O Hf O Hf O O O O Hf O O O O O Hf O Hf Hf O Hf O O Hf Hf O O O O Hf O O Hf O O Hf Hf O Hf Hf O Hf Hf O O O Hf O O O O Hf O Hf O O Hf Hf O O O O O O O O O O O O O O O Nb O Ga O Ga O Nb Nb O O O O O Nb O Nb Nb", "tags": "10001001011011011111001100001111101001110010110010011001110010110010011122221221212122121122222112222121121211221221121211111121211221122211111111111111111111111111111111", "positions_angstrom": [[0.708, 3.966, 10.643], [0.858, 0.258, 6.796], [0.683, 7.931, 6.448], [0.767, 7.976, 8.078], [8.438, 1.642, 14.644], [5.648, 7.048, 6.703], [1.409, 3.101, 6.861], [4.515, 5.512, 12.908], [6.904, 7.275, 5.65], [3.318, 1.601, 12.112], [9.543, 0.048, 12.221], [8.52, 2.298, 8.324], [6.91, 2.438, 12.722], [4.776, 1.606, 11.434], [2.857, 6.079, 8.168], [2.906, 0.164, 12.712], [2.263, 3.307, 17.105], [6.324, 1.313, 11.73], [0.293, 8.102, 11.993], [2.06, 8.942, 10.271], [10.346, 3.455, 6.603], [1.143, 9.414, 5.914], [0.512, 0.356, 14.603], [9.654, 9.155, 11.472], [4.306, 6.373, 6.047], [8.108, 4.556, 7.102], [7.948, 8.412, 7.735], [8.141, 2.042, 5.85], [8.222, 8.384, 11.52], [7.812, 2.719, 9.704], [9.594, 5.395, 12.053], [2.113, 6.458, 10.725], [5.461, 6.215, 11.709], [8.178, 8.204, 6.114], [6.72, 8.921, 11.318], [1.36, 10.481, 8.319], [1.685, 6.778, 5.92], [2.276, 1.942, 10.93], [6.404, 9.254, 9.756], [2.784, 8.035, 12.748], [8.206, 0.493, 6.404], [6.148, 6.028, 7.851], [7.491, 2.843, 14.203], [6.993, 0.261, 7.499], [3.419, 2.723, 13.356], [1.813, 7.874, 11.473], [1.627, 2.932, 8.448], [8.802, 3.104, 6.927], [9.992, 9.426, 9.902], [5.395, 8.51, 7.432], [6.852, 3.969, 9.353], [8.658, 3.505, 10.84], [4.691, 6.195, 10.282], [9.749, 0.4, 6.918], [2.838, 5.842, 6.574], [1.954, 3.204, 9.984], [8.344, 5.126, 11.037], [6.901, 5.469, 11.726], [6.639, 9.308, 8.167], [1.596, 1.596, 6.228], [0.207, 4.188, 12.163], [2.412, 4.269, 6.288], [5.724, 7.8, 11.93], [7.103, 1.439, 10.318], [9.667, 7.594, 5.925], [8.064, 9.692, 5.409], [3.215, 5.781, 9.738], [0.899, 9.18, 9.169], [7.376, 5.182, 8.419], [8.367, 5.872, 9.552], [10.455, 2.872, 13.003], [3.229, 4.189, 10.005], [4.958, 6.711, 22.529], [4.628, 8.461, 24.34], [3.48, 10.211, 23.914], [7.437, 4.961, 24.293], [8.808, 4.899, 20.358], [9.881, 8.464, 24.337], [7.48, 10.215, 22.334], [6.076, 2.932, 15.056], [0.816, 1.461, 22.807], [3.89, 6.822, 18.682], [6.073, 4.96, 22.815], [1.07, 1.442, 20.673], [3.483, 3.211, 23.911], [2.185, 4.967, 24.29], [4.762, 1.485, 16.925], [7.486, 6.705, 22.332], [6.157, 3.23, 18.726], [7.642, 10.356, 20.284], [4.956, 3.211, 22.52], [4.954, 10.214, 22.529], [10.207, 6.715, 22.524], [2.183, 1.461, 24.28], [9.88, 4.967, 24.34], [2.55, 10.232, 20.207], [3.655, 8.443, 20.562], [8.736, 6.712, 23.917], [6.071, 1.464, 22.818], [9.878, 1.457, 24.335], [8.734, 3.212, 23.922], [3.953, 10.139, 18.769], [2.23, 3.215, 22.327], [2.437, 3.271, 20.191], [5.037, 5.043, 18.719], [7.486, 3.212, 22.335], [3.604, 1.611, 20.254], [10.206, 3.215, 22.531], [1.301, 10.264, 18.607], [10.246, 1.412, 19.025], [10.2, 10.212, 22.519], [7.439, 8.461, 24.285], [10.199, 4.962, 18.856], [2.23, 10.208, 22.326], [2.235, 6.711, 22.327], [7.642, 3.229, 20.141], [7.61, 6.57, 20.257], [4.625, 1.466, 24.339], [5.122, 8.483, 19.022], [3.482, 6.71, 23.915], [3.639, 4.929, 20.339], [5.118, 1.369, 18.885], [2.529, 6.696, 20.166], [6.59, 8.465, 20.63], [1.055, 4.936, 20.559], [2.097, 1.743, 16.516], [0.821, 4.966, 22.812], [5.152, 5.512, 16.649], [2.187, 8.463, 24.284], [3.484, 3.557, 18.224], [1.112, 8.44, 20.565], [8.734, 10.211, 23.916], [7.436, 1.466, 24.294], [10.607, 8.468, 18.771], [9.278, 7.08, 19.324], [4.627, 4.957, 24.334], [0.82, 8.465, 22.809], [6.068, 8.463, 22.815], [9.594, 5.725, 17.034], [6.306, 1.487, 20.693], [6.298, 4.955, 20.646], [8.796, 1.54, 20.458], [6.44, 10.33, 18.744], [2.546, 6.148, 15.138], [4.853, 7.913, 14.467], [7.508, 6.984, 15.457], [1.567, 4.825, 12.971], [10.391, 6.359, 14.774], [9.291, 9.889, 19.297], [1.179, 2.966, 18.576], [9.148, 3.181, 18.639], [2.642, 9.458, 15.449], [0.558, 8.426, 16.732], [3.094, 4.775, 13.951], [1.204, 6.618, 18.5], [9.807, 1.253, 13.512], [10.044, 0.773, 17.085], [8.738, 5.66, 15.349], [6.46, 10.265, 12.187], [4.507, 2.007, 15.232], [1.04, 10.586, 16.281], [4.776, 0.394, 14.393], [6.426, 6.641, 18.687], [5.434, 8.529, 17.039], [8.129, 4.303, 14.368], [1.298, 4.609, 16.836], [0.946, 6.481, 16.229], [3.268, 3.638, 15.623], [3.617, 9.301, 13.948], [5.74, 7.126, 15.94]]}, "run_times": ["melt and quench of 2 cells with the learned potential PET-MAD, 64 runs (170 atoms): 2,083 to 6,668 s each on 4 vCPUs (AMD EPYC, Intel Xeon).", "r²SCAN relaxation, 128 runs (170 atoms): 102 to 1,479 s each on 16 vCPUs (AMD EPYC, Intel Xeon).", "HSE06 single point, 4 runs (170 atoms): 487 to 857 s each on 16 vCPUs (AMD EPYC, Intel Xeon)."]}